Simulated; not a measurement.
{"formula": "Ni6RhZn", "space_group": "Fmmm", "property": "Bader charges", "method": {"name": "r²SCAN, with Bader's analysis of the density", "program": "our DFT code", "known_error": "In our tests on over 100 crystals, our DFT code's and VASP's mean charges of an element differed by 0.01 e in the median, and by about 0.3 e at most, in perchlorates, where our DFT code's match a calculation with all the electrons."}, "notes": ["A Bader charge is not an oxidation state: in a salt it's usually smaller, and in an alloy it also counts how the atoms share the space.", "Our own script averages the atoms' charges, and gives any maximum of the density on a bond between two like atoms of a non-metal or metalloid to those atoms.", "Electrons between the atoms, as in an electride, count as an atom's unless the density has a maximum there.", "The remaining notes are on the crystal's structure and ground state.", "r²SCAN can give a metal moments that are too large, or that the real one lacks, and can choose the wrong order."], "values": {"mean_charges_e": {"Ni": 0.01, "Rh": -0.4, "Zn": 0.36}, "mean_basin_volumes_Å3": {"Ni": 10.8, "Rh": 14.8, "Zn": 10.5}}, "structure": {"cell": {"a": 5.034, "b": 7.088, "c": 10.124}, "sites": [["Ni", "8i", 0, 0, 0.2491], ["Ni", "16j", 0.25, 0.25, 0.1313], ["Rh", "4a", 0, 0, 0], ["Zn", "4b", 0, 0, 0.5]], "relaxed_in": "r²SCAN", "starting_structure": "a calculated one from the Alexandria database"}, "ground_state": {"method": "r²SCAN", "program": "our DFT code", "energy_above_hull_meV_per_atom": 56, "magnetic_order": "ferromagnetic"}, "run_times": {"this_property": ["Our DFT code, r²SCAN single point with Bader charges (8 atoms, 1,024 k-points, spin-polarised): 65 s on 16 vCPUs (Intel Xeon)."]}}